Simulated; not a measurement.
{"material": "amorphous Al₇₈B₂₂ oxide", "family": "silicate glasses and oxynitrides", "design": {"base": "Al", "second": "B", "second_percent": 22, "third": null, "third_percent": 0, "fourth": null, "fourth_percent": 0, "nitrogen": 0}, "nominal_atomic_percent": {"Al": 31.2, "B": 8.8, "O": 60.0}, "method": "One cell of this glass, which learned potentials quenched from the melt and DFT then relaxed. One cell's values scatter about the glass's. Springs kept the hot anions from pairing. So fast a quench leaves more disorder than a real glass has, and the composition may really crystallise or unmix. VASP then calculated the cells in r²SCAN+rVV10 at one k-point, without spin. A cell counts as relaxed if no force is over 0.15 eV/Å. A learned potential proposes how the ions follow a strain or a field, and directions in which it slides are pinned. That can leave one cell's modulus a fifth too high. The moduli are Voigt's averages, an upper bound. Neighbours are counted within 1.32 times the cation's usual distance to its three nearest anions, and their means are over the cations. The mean bond length averages each kind of bond's median. The formation energy is from the elements' crystals and molecules, whose runs had their own cutoff and k-meshes, with no correction. The electrons' responses are plain r²SCAN's. The spectrum is of independent electrons on a finer mesh, with the empty bands raised by HSE06's shift. Tauc's line is fitted where α is 30,000 to 200,000 per cm, and no gap is given where it ends well below the cells' lowest transitions. The index is at 633 nm, from ε∞ in a finite field, with that spectrum's dispersion.", "check_against_measurements": {"summary": "Against measurements on dense films and bulk glasses of oxides and oxynitrides, this method's mean error, and its root-mean-square error in a change, were: density 1% low and 5% (45 cases); Young's modulus 18% low and 21% (29 cases); index 1% high and 3% (34 cases); dielectric constant κ 3% low and 37% (76 cases); Tauc gap 13% low and 23% (31 cases, and 1 with no value). Over amorphous materials of all sorts, they were 1% high and 2% for 50 bond lengths, and 1% high and 13% for 53 coordination numbers. No formation energy or thermal conductivity was compared.", "properties": {"density": {"bar": "met", "least_change_taken_as_resolved": "12%"}, "Young's modulus": {"bar": "missed, with an error in a change of 21% (23% among films), against a bar of 11% and 64% for predicting no change", "least_change_taken_as_resolved": "26%"}, "refractive index": {"bar": "missed, with an error in a change of 4.1% among films, against a bar of 3.5% and 19% for predicting no change", "least_change_taken_as_resolved": "7%"}, "dielectric constant κ": {"bar": "missed, with an error in a change of 37% (45% among films), against a bar of 15% and 90% for predicting no change", "least_change_taken_as_resolved": "45%"}, "Tauc gap": {"bar": "missed, with an error in a change of 23%, against a bar of 9% and 39% for predicting no change", "least_change_taken_as_resolved": "26%"}, "mean bond length": {"bar": "missed, with an error in a change of 2.7% among films, against a bar of 2% and 22% for predicting no change", "least_change_taken_as_resolved": "4%"}, "mean coordination number": {"bar": "missed, with an error in a change of 13% (15% among films), against a bar of 10% and 69% for predicting no change", "least_change_taken_as_resolved": "17%"}}}, "atoms_in_the_cell": {"Al": 31, "B": 9, "O": 60}, "density_g_per_cm3": 2.995, "youngs_modulus_gpa": 156.836, "mean_coordination": 4.45, "mean_bond_length_angstrom": 1.762, "formation_energy_ev_per_atom": -3.046, "static_dielectric_constant": 7.053, "refractive_index": 1.646, "tauc_gap_ev": 5.979, "bulk_modulus_gpa": 119.827, "shear_modulus_gpa": 61.175, "electronic_dielectric_constant": 2.672, "hse06_gap_between_levels_at_gamma_ev": 5.882, "failures": [], "structure_from_the_learned_potential": {"cubic_cell_side_angstrom": 10.195, "positions_angstrom": {"Al": [[7.008, 2.008, 3.81], [9.626, 3.701, 6.15], [0.061, 6.706, 4.724], [4.735, 9.462, 6.539], [5.394, 6.681, 3.029], [5.445, 8.193, 0.42], [7.662, 0.353, 9.634], [4.024, 2.102, 2.896], [6.667, 5.478, 0.844], [0.272, 2.189, 8.297], [2.402, 0.299, 7.833], [6.78, 3.859, 6.355], [7.84, 5.717, 4.213], [3.985, 7.273, 7.927], [8.512, 8.011, 0.837], [5.293, 9.416, 3.36], [5.817, 1.167, 1.194], [0.759, 5.662, 1.808], [7.871, 8.817, 4.185], [9.713, 3.657, 3.429], [8.732, 0.498, 2.459], [5.232, 1.805, 8.347], [2.068, 2.653, 5.553], [0.306, 2.512, 0.729], [1.853, 5.045, 6.788], [6.415, 6.673, 6.759], [7.815, 3.514, 9.091], [3.63, 5.691, 0.276], [3.259, 2.86, 9.833], [7.628, 1.073, 6.804], [1.209, 6.68, 9.089]], "B": [[1.454, 0.923, 2.472], [5.187, 4.559, 8.508], [7.869, 8.899, 7.108], [3.119, 0.568, 5.048], [0.602, 9.374, 4.042], [3.706, 4.839, 4.483], [0.135, 9.422, 9.171], [9.324, 5.618, 10.011], [2.965, 4.479, 2.381]], "O": [[9.92, 5.667, 3.309], [6.23, 4.412, 9.549], [8.631, 2.212, 3.158], [3.846, 4.454, 9.092], [0.984, 8.162, 4.501], [7.729, 7.611, 7.418], [9.286, 2.509, 9.6], [8.341, 8.858, 2.295], [5.28, 5.838, 7.857], [6.995, 7.235, 0.331], [2.406, 6.37, 7.777], [0.245, 0.981, 1.736], [7.638, 1.082, 1.069], [2.167, 0.764, 6.08], [6.908, 0.223, 3.609], [6.996, 5.743, 2.689], [0.378, 5.521, 6.008], [1.219, 3.35, 7.129], [8.574, 7.23, 4.765], [5.128, 7.82, 6.634], [4.907, 8.178, 2.098], [0.636, 3.074, 4.674], [4.859, 2.063, 10.177], [9.319, 1.957, 6.864], [6.616, 5.431, 5.552], [2.382, 1.824, 2.131], [0.797, 8.315, 8.897], [4.584, 0.479, 2.32], [5.416, 3.479, 7.508], [4.345, 5.972, 4.328], [4.186, 7.335, 9.683], [6.047, 9.797, 10.138], [3.396, 1.671, 8.293], [4.974, 5.746, 1.422], [0.733, 0.384, 8.569], [8.551, 4.175, 4.749], [8.095, 9.918, 8.014], [6.195, 8.02, 4.113], [2.217, 5.501, 2.791], [6.903, 2.28, 5.557], [5.666, 0.585, 7.106], [1.627, 0.008, 3.491], [8.186, 4.13, 7.416], [10.106, 5.497, 8.934], [4.055, 9.757, 4.898], [5.793, 2.536, 2.647], [9.648, 6.635, 0.767], [7.723, 9.542, 5.892], [9.537, 9.882, 4.031], [8.313, 4.804, 0.182], [3.013, 4.345, 5.607], [1.912, 6.189, 0.407], [3.403, 1.822, 4.573], [1.514, 2.608, 9.676], [3.379, 9.088, 7.672], [3.712, 3.887, 3.396], [9.229, 9.414, 10.044], [3.111, 4.008, 1.126], [7.075, 1.859, 8.655], [0.221, 3.89, 1.763]]}}, "structure_relaxed_by_dft": {"cubic_cell_side_angstrom": 10.164, "positions_angstrom": {"Al": [[7.005, 2.015, 3.792], [9.611, 3.685, 6.147], [0.089, 6.684, 4.747], [4.655, 9.46, 6.434], [5.372, 6.667, 3.023], [5.422, 8.171, 0.418], [7.645, 0.361, 9.607], [4.046, 2.122, 2.919], [6.638, 5.453, 0.847], [0.264, 2.168, 8.282], [2.366, 0.301, 7.744], [6.774, 3.857, 6.32], [7.836, 5.704, 4.197], [3.971, 7.283, 7.885], [8.487, 7.986, 0.844], [5.247, 9.391, 3.359], [5.797, 1.166, 1.17], [0.767, 5.647, 1.81], [7.85, 8.791, 4.173], [9.707, 3.651, 3.435], [8.713, 0.495, 2.462], [5.196, 1.794, 8.27], [2.081, 2.607, 5.564], [0.303, 2.481, 0.747], [1.87, 5.005, 6.794], [6.389, 6.668, 6.723], [7.779, 3.49, 9.067], [3.611, 5.685, 0.258], [3.242, 2.854, 9.786], [7.596, 1.061, 6.777], [1.183, 6.656, 9.041]], "B": [[1.498, 0.963, 2.521], [5.162, 4.553, 8.458], [7.875, 8.86, 7.085], [2.887, 0.467, 4.812], [0.623, 9.365, 4.147], [3.713, 4.832, 4.495], [0.097, 9.383, 9.107], [9.291, 5.564, 10.007], [2.982, 4.485, 2.374]], "O": [[9.914, 5.654, 3.322], [6.2, 4.404, 9.512], [8.632, 2.208, 3.144], [3.813, 4.443, 9.042], [1.021, 8.158, 4.578], [7.728, 7.568, 7.388], [9.244, 2.466, 9.591], [8.344, 8.828, 2.312], [5.252, 5.838, 7.816], [6.972, 7.211, 0.337], [2.4, 6.358, 7.752], [0.296, 0.939, 1.789], [7.621, 1.084, 1.076], [2.061, 0.719, 6.011], [6.898, 0.231, 3.601], [6.974, 5.725, 2.684], [0.39, 5.495, 6.019], [1.214, 3.329, 7.13], [8.576, 7.219, 4.745], [5.133, 7.843, 6.617], [4.873, 8.162, 2.09], [0.655, 3.06, 4.674], [4.825, 2.037, 10.108], [9.286, 1.945, 6.85], [6.604, 5.426, 5.522], [2.41, 1.837, 2.136], [0.676, 8.247, 8.766], [4.577, 0.499, 2.311], [5.402, 3.473, 7.459], [4.322, 5.983, 4.335], [4.169, 7.33, 9.644], [6.036, 9.769, 10.118], [3.364, 1.68, 8.197], [4.948, 5.743, 1.414], [0.727, 0.373, 8.543], [8.538, 4.163, 4.747], [8.081, 9.882, 8.001], [6.185, 8.002, 4.095], [2.23, 5.511, 2.782], [6.896, 2.276, 5.534], [5.641, 0.569, 7.04], [1.714, 0.099, 3.651], [8.163, 4.123, 7.403], [10.081, 5.429, 8.935], [3.955, 9.667, 4.796], [5.798, 2.547, 2.628], [9.608, 6.599, 0.787], [7.745, 9.513, 5.869], [9.551, 9.875, 4.038], [8.275, 4.753, 0.211], [3.02, 4.317, 5.61], [1.898, 6.2, 0.4], [3.364, 1.783, 4.547], [1.506, 2.571, 9.666], [3.332, 9.054, 7.611], [3.733, 3.896, 3.395], [9.205, 9.398, 10.041], [3.108, 4.005, 1.116], [7.038, 1.846, 8.616], [0.239, 3.871, 1.768]]}}, "run_times": ["melt and quench on the learned potential PET-MAD-S 1.6 (with VASP's single points, to correct its pressure), 5 runs (100 atoms): 4,988 to 9,045 s each on 4 vCPUs (AMD EPYC, Intel Xeon).", "r²SCAN+rVV10 relaxation in VASP, 6 runs (100 atoms): 160 to 607 s each on 16 vCPUs (AMD EPYC, Intel Xeon).", "r²SCAN response to a field in VASP, 4 runs (100 atoms): 339 to 872 s each on 16 vCPUs (AMD EPYC, Intel Xeon).", "r²SCAN+rVV10 force constants in VASP, 4 runs (100 atoms): 361 to 646 s each on 16 vCPUs (AMD EPYC, Intel Xeon).", "r²SCAN+rVV10 elastic constants in VASP, 6 runs (100 atoms): 499 to 1,619 s each on 16 vCPUs (AMD EPYC).", "HSE06 levels in VASP, 4 runs (100 atoms): 66 to 142 s each on 16 vCPUs (AMD EPYC, Intel Xeon).", "r²SCAN optical spectrum in VASP, 4 runs (100 atoms): 233 to 579 s each on 16 vCPUs (AMD EPYC, Intel Xeon).", "melt and quench on the learned potential PET-MAD-S 1.6 (100 atoms): 7,659 s on 4 vCPUs (AMD EPYC)."]}